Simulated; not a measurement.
{"material": "amorphous Mn₄₁Co₄₀B₁₉", "nominal_atomic_percent": {"B": 19.0, "Co": 40.0, "Mn": 41.0}, "how_its_cells_were_made": "The learned potential PET-OMat-S 1.0 cooled 4 melts of about 100 atoms (starting temperature 2300 to 2400 K) at 64 to 67 K/ps, with its pressure corrected to DFT's, to 45% of their starting temperature, and then to 300 K in a few ps. VASP, in r²SCAN at one k-point, with collinear spin from a ferromagnetic start, then relaxed each glass's atoms and volume at 0 K. So fast a quench leaves more disorder than a real glass has, and the composition may really crystallise or unmix.", "cell": "Number 2 of 3. One cell's values scatter about the glass's.", "atoms_in_the_cell": {"B": 19, "Co": 40, "Mn": 41}, "structure": {"method": "A learned potential's quench, relaxed in r²SCAN by VASP.", "cubic_cell_side_angstrom": 10.336, "positions_angstrom": {"B": [[8.67, 6.15, 6.8], [2.68, 9.03, 5.22], [2.64, 5.12, 8.92], [4.53, 9.77, 2.96], [9.91, 1.61, 4.44], [6.33, 1.48, 0.47], [7.41, 9.0, 6.07], [4.83, 7.82, 0.25], [6.04, 5.88, 8.44], [5.26, 4.72, 0.87], [8.88, 8.63, 9.1], [9.86, 3.05, 9.07], [4.89, 6.91, 5.32], [10.23, 4.56, 5.64], [6.9, 2.54, 6.3], [3.02, 9.97, 6.68], [8.2, 3.55, 8.89], [0.8, 0.25, 1.62], [4.05, 6.02, 4.0]], "Co": [[6.51, 0.62, 6.03], [1.74, 4.68, 6.95], [6.51, 4.32, 9.71], [4.44, 6.36, 7.25], [9.09, 8.25, 7.11], [8.95, 0.15, 5.74], [9.39, 7.17, 0.42], [4.61, 0.35, 7.71], [1.49, 8.59, 6.85], [2.23, 6.8, 8.02], [0.21, 6.47, 6.44], [9.53, 9.69, 0.44], [7.31, 8.65, 10.25], [5.78, 7.89, 8.79], [4.95, 2.79, 0.61], [4.44, 6.0, 9.72], [0.98, 1.69, 3.03], [3.51, 8.71, 1.48], [4.09, 8.18, 3.98], [4.94, 2.57, 5.8], [8.21, 8.24, 2.25], [0.77, 8.3, 4.59], [1.02, 3.07, 5.07], [7.24, 2.67, 1.75], [5.82, 8.55, 1.96], [0.32, 5.89, 4.11], [9.53, 4.34, 7.5], [6.86, 4.79, 2.36], [7.99, 1.23, 3.74], [9.77, 10.3, 8.11], [0.29, 2.06, 7.12], [2.01, 9.81, 0.28], [8.74, 6.08, 2.64], [0.69, 8.38, 1.79], [0.47, 5.78, 1.6], [8.82, 2.89, 5.52], [1.81, 0.31, 8.1], [8.35, 1.93, 7.59], [1.64, 3.23, 8.78], [3.09, 4.35, 5.19]], "Mn": [[0.64, 8.41, 9.15], [1.16, 0.39, 5.44], [6.8, 6.93, 6.49], [6.62, 9.51, 4.08], [5.38, 4.92, 5.34], [4.44, 6.37, 1.89], [2.66, 6.77, 5.56], [8.28, 1.62, 9.93], [8.73, 7.8, 4.73], [3.38, 1.64, 9.44], [0.55, 1.28, 9.92], [0.75, 3.35, 0.87], [7.24, 9.84, 8.1], [7.45, 0.1, 1.62], [1.91, 4.24, 2.95], [8.22, 5.21, 4.95], [6.72, 6.47, 0.69], [9.47, 3.6, 3.21], [5.16, 10.12, 10.27], [2.25, 9.85, 3.18], [2.22, 6.95, 2.96], [2.79, 2.11, 6.76], [4.53, 3.92, 2.95], [6.73, 3.09, 4.19], [4.28, 0.28, 4.98], [4.33, 4.0, 8.05], [6.37, 6.82, 3.7], [3.09, 2.2, 4.06], [7.11, 4.39, 7.26], [8.76, 4.44, 0.52], [8.18, 6.47, 8.8], [5.05, 8.72, 6.42], [9.77, 9.94, 3.29], [2.95, 1.56, 1.54], [3.4, 8.75, 8.8], [6.08, 2.07, 8.55], [2.31, 6.93, 0.25], [5.38, 1.29, 2.6], [3.04, 4.21, 0.42], [0.48, 5.43, 9.34], [9.39, 1.58, 1.72]]}}, "density": {"method": "The volume that VASP's r²SCAN gave after the learned potential's quench.", "known_error": "Against 31 measured amorphous metals it was 3% high on average, and its root-mean-square error in a change was 9%.", "g_per_cm3": 7.24}}